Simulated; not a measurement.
{"formula": "Sr2Ni3PdSb4", "space_group": "P-4m2", "property": "optical response and colour of a metal", "method": {"name": "r²SCAN", "program": "dft", "known_error": "In our tests on 21 metals, its reflectance near 633 nm missed the measured one by 4 percentage points in the median, but by 19 to 28 in copper, TiN and AuAl₂, and in an earlier test by 38 in VN."}, "notes": ["The spectrum is that of independent particles, without local fields or spin–orbit coupling. The free electrons' damping isn't calculated, but taken as 0.1 eV. The transitions between bands are smeared by 0.1 eV, and their lifetimes, which would smooth peaks and dips, are left out.", "A reflectance is a flat surface's at normal incidence, and the colour is that of its mirror reflection in daylight. They and ε are means over polarisations. The film is free-standing and has that mean ε, and the sunlight is AM1.5G. The sphere is far smaller than the wavelength, and a value for a range is a mean over photon energy. The dip is the lowest clear local minimum from 390 to 750 nm, and its place is only rough.", "The lowest plasmon is taken as the first energy at which ε₁ rises through zero with an ε₂ under 2, or under 5 if that zero is sharp. The strongest peak of energy loss can lie far higher. Over 8 eV ε₁ often grazes zero, so the plasmon can be many eV wide, and another zero could have counted. Its energy hasn't been tested against measurement."], "values": {"unscreened_plasma_energy_of_free_electrons_eV": 4.02, "least_unscreened_plasma_energy_over_polarisations_eV": 2.95, "polarisation_of_plasmon_and_onset": "across c", "lowest_plasmon_eV": 14.11, "interband_onset_eV": null, "reflectance_percent": {"450 nm": 33, "550 nm": 39, "633 nm": 50, "650 nm": 53}, "permittivity_at_633_nm": {"ε1": -3.4, "ε2": 8.3}, "dip_in_reflectance": {"wavelength_nm": 480, "reflectance_percent": 31}, "interband_ε2": {"0.5 eV": 59, "0.75 eV": 41, "1 eV": 25, "1.25 eV": 18, "1.5 eV": 12, "2 eV": 7.9, "3 eV": 8.1, "5 eV": 7.7}, "plasmonic_quality_−ε1/ε2_at_633_nm": 0.41, "colour_CIELAB": {"L*": 69, "a*": 8, "b*": 9, "C*": 12}, "sunlight_absorbed_by_an_opaque_piece_percent": 44, "daylight_through_a_10_nm_film_percent": 48, "width_of_hyperbolic_range_eV": 0.0, "absorption_of_a_small_sphere_in_water_um2_per_um3": {"400 to 700 nm": 24, "700 to 1350 nm": 8.0}, "mean_interband_ε2_from_800_to_2500_nm": 29}, "structure": {"cell": {"a": 4.553, "c": 10.266}, "sites": [["Sr", "2g", 0, 0.5, 0.2443], ["Ni", "1a", 0, 0, 0], ["Ni", "2g", 0, 0.5, 0.6182], ["Pd", "1b", 0.5, 0.5, 0], ["Sb", "1c", 0.5, 0.5, 0.5], ["Sb", "1d", 0, 0, 0.5], ["Sb", "2g", 0, 0.5, 0.8668]], "relaxed_in": "r²SCAN", "starting_structure": "a calculated one from the Alexandria database"}, "ground_state": {"method": "r²SCAN", "program": "dft", "energy_above_hull_meV_per_atom": 4, "magnetic_order": "none"}, "notes_on_the_results": {"notes": ["The free electrons' plasma energy is 4.02 eV (4.5 across c and 3.0 along c). The plasmon is given for light polarised across c, where the crystal conducts best. That polarisation's ε₁ first rises through zero at 2.27 eV, but with an ε₂ of 8.6 that is too damped to count as a plasmon. The lowest zero that is sharp, or has little loss, is the plasmon at 14.11 eV.", "Up to 8 eV, the mean ε₂ of the transitions between bands has local peaks of 10 at 4.0 eV and 7.1 at 6.2 eV. For light polarised across c, the ε₂ of the transitions between bands is already over 1 at 0.3 eV, the lowest energy that is looked at, so no onset is given. A clear window, in which it stays under 1 just above the plasmon, is looked for only where the plasmon lies under 5 eV.", "At 633 nm, depending on the polarisation, it reflects 49% across c and 53% along c, a contrast of 4 points.", "Between 0.5 and 5 eV, a small sphere of it in water absorbs with its most prominent peak at 2.23 eV, where its cross-section for each volume is 29 μm² per μm³ and ε is −1.3 + 5.2i for the polarisation that absorbs most. By 5 eV that cross-section has risen further, to 61. The sphere's plasmon needs ε₁ near −3.5 and a small ε₂.", "From 5.15 eV to 6.48 eV, ε₁ is negative for one polarisation and positive for another, and that is the widest of several such stretches. But to count as hyperbolic it has to be larger in size than ε₂ in both, and no such range is 0.05 eV wide. Within that stretch it comes nearest at 6.28 eV, where ε is −1.6 + 6.7i across c and 1.8 + 7.8i along c."]}, "run_times": {"this_property": ["r²SCAN single point with independent-particle optics (10 atoms, 294 k-points, 147-point k-mesh for the optics, 169 bands, k·p interpolation between the k-points): 2.0 min on 4 vCPUs (AMD EPYC)."]}}